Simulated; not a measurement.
{"formula": "NdAsO4", "space_group": "P2_1/c", "property": "band gap under pressure", "method": {"name": "r²SCAN, from cells of slightly less and more volume with the shape and atoms relaxed, at 0 K", "program": "our DFT code", "known_error": "In our tests of r²SCAN on nine mostly stiff crystals without moments, the gap's dE/d ln V was on average 1.0 eV from the measured one and its dE/dP 7 meV per GPa, though a soft crystal's error per GPa can be many times that; none of those tests used our PAW files with 4f in the core."}, "notes": ["With 4f held in the core, the band edges are those of the other electrons, and the real crystal may have a 4f level between them.", "The remaining notes are on the crystal's structure and ground state.", "A real form can lie above another if it is made at high pressure or temperature. DFT can also misrank two forms, as r²SCAN puts rutile above anatase, and hcp Co above bcc.", "Nd is calculated as trivalent, with its 4f electrons held in the core, so their moment and levels are left out. Its PAW file is pslibrary's, regenerated with an added f projector that was set by agreement with VASP.", "The gap in r²SCAN is usually too narrow, but the 4f levels that are left out, above all Pr's and Tb's, can really lie inside a wide gap, and make the real one narrower still."], "values": {"gap_slope_with_pressure_meV_per_GPa": 37.7, "gap_slope_with_log_volume_eV": -4.35, "least_direct_gap_slope_with_log_volume_eV": -5.06, "hydrostatic_bulk_modulus_GPa": 115}, "structure": {"cell": {"a": 6.692, "b": 7.127, "c": 8.307, "beta": 126.28}, "sites": [["Nd", "4e", 0.1849, 0.1519, 0.2811], ["As", "4e", 0.3106, 0.6619, 0.1975], ["O", "4e", 0.1075, 0.6573, 0.6084], ["O", "4e", 0.1731, 0.0038, 0.7463], ["O", "4e", 0.3483, 0.6064, 0.0191], ["O", "4e", 0.3931, 0.212, 0.1154]], "relaxed_in": "r²SCAN", "starting_structure": "a calculated one from the Materials Project"}, "ground_state": {"method": "r²SCAN", "program": "our DFT code", "energy_above_hull_meV_per_atom": 9, "band_gap_eV": 5.04, "magnetic_order_without_4f_moments": "none"}, "notes_on_the_results": {"notes": ["With 2% less and more volume (steps of 0.02 in ln V), and the shape and atoms relaxed, the pressure changes by +2.42 and −2.20 GPa, which is a bulk modulus of 115 GPa. Each 1% of volume changes a by 0.32%, b by 0.34% and c by 0.29%, and the angles too.", "The r²SCAN gap changes by +86 meV when squeezed and by −88 meV when stretched, so dE/d ln V is −4.35 eV and dE/dP is 37.7 meV per GPa.", "The least direct gap changes by +103 meV when squeezed and by −100 meV when stretched, so its dE/d ln V is −5.06 eV and its dE/dP is 43.9 meV per GPa.", "The remaining notes are on the crystal's structure and ground state.", "The crystal lies 9 meV per atom above another structure of this formula, one from the Materials Project in space group I4_1/a."]}, "run_times": {"this_property": ["Our DFT code, r²SCAN relaxation in a fixed cell, 7 runs (24 atoms, 126 k-points): from 25 s (3 steps) to 39 s (5 steps) on 16 vCPUs (AMD EPYC), summing to 3.8 min.", "Our DFT code, r²SCAN single point with band energies, 3 runs (24 atoms, 36 k-points, bands at 55 k-points): 8 to 11 s each on 16 vCPUs, summing to 30 s.", "Together these used 69 vCPU-minutes."]}}